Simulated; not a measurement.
{"formula": "Tl3Pu2SnTe6", "space_group": "C2/m", "property": "relaxed structure and formation energy", "method": {"name": "r²SCAN+rVV10", "program": "dft", "known_error": "On compounds of Pa to Cm in our tests, with or without rVV10, it missed over 50 measured formation enthalpies by 0.07 to 0.08 eV per atom and 147 volumes by 2.2% on average."}, "notes": ["A learned potential took the relaxation's first steps, and DFT finished it. No distortion of lower symmetry was looked for, except any that an order of spins or orbitals brings, so the crystal may be unstable against one.", "The values with spin–orbit coupling rest on a further run, with no atom moved and the spins started along c. All the others leave it out. With Pa to Cm we haven't tested the coupling's effect on the formation energy against measurement, and it can differ much between functionals and between programs.", "The hull is built from a list of measured and predicted phases of these elements, in the same method. Most of those were relaxed by a learned potential and then loosely by DFT, which in a few left the potential's cell as it was.", "In our tests the cohesive energies of Th to Cm missed by up to 1 eV per atom.", "Without spin–orbit coupling, which lowers free atoms of Tl, Pb, Bi and Po, the cohesive energy is too high.", "The density takes Pu's mass number as 244.", "A label such as Tl1 counts that element's sites, in the structure's order.", "Our list of phases has no other structure of this formula, so none was compared.", "A partly filled 5f shell has several states in r²SCAN, and a calculation can end in one that is up to 0.1 eV per atom above the lowest, with another gap and another ranking of the magnetic orders. In our tests, r²SCAN's volumes for metals with moments on plutonium ran from 6% too small to 10% too large.", "The moments on plutonium are the spins alone, without the orbital moment, which opposes the spin and is usually as large or larger. The real moments on plutonium, and their order, may be quite different, and in many such metals they vanish. With five 5f electrons plutonium's real moment is about 1 μB at most, and with six it is zero, so a larger spin here doesn't mean a larger real moment.", "Plutonium has no stable isotope, so this crystal is radioactive.", "r²SCAN+rVV10 can give a metal moments that are too large, or that the real one lacks, and can choose the wrong order."], "caution": "Some of these results are doubtful; see the notes after them.", "values": {"formation_energy_eV_per_atom": -0.781, "energy_above_hull_meV_per_atom": 18, "cohesive_energy_eV_per_atom": 3.53, "band_gap_eV": 0.0, "states_at_fermi_level_per_eV_per_atom": 0.3, "unenhanced_sommerfeld_coefficient_mJ_per_K2_per_mol_of_atoms": 0.7, "density_g_per_cm3": 7.88, "volume_Å3_per_atom": 34.86, "magnetic_order": "antiferromagnetic", "kind_of_order_is_decided_in_this_method": true, "net_moment_μB_per_formula_unit": 0.0, "formation_energy_with_spin_orbit_eV_per_atom": -0.745, "band_gap_with_spin_orbit_eV": 0.0, "states_at_fermi_level_with_spin_orbit_per_eV_per_atom": 0.32, "dimensions_of_bonding": 3, "is_polar": false, "nearest_neighbours_Å": {"Pu–Te": 3.09, "Sn–Te": 3.17, "Tl–Te": 3.39}, "neighbours": {"Tl1": "6 Te (2 at 3.40 and 4 at 3.44 Å) [TlTe₆ octahedron, angles 82 to 98°]", "Tl2": "6 Te (2 at 3.39, 2 at 3.44 and 2 at 3.45 Å) [TlTe₆ octahedron, angles 81 to 99°]", "Pu": "6 Te (2 at 3.09, 2 at 3.10 and 2 at 3.11 Å) [PuTe₆ octahedron]", "Sn": "6 Te (2 at 3.17 and 4 at 3.18 Å) [SnTe₆ octahedron, angles 86 to 94°]", "Te1": "2 Pu at 3.09 Å, 1 Sn at 3.17 Å and 3 Tl (1 at 3.40 and 2 at 3.44 Å)", "Te2": "2 Pu at 3.10 and 3.11 Å, 1 Sn at 3.18 Å and 3 Tl (1 at 3.39, 1 at 3.44 and 1 at 3.45 Å)"}, "lowest_mixture_of_other_formulas": [{"formula": "TlPuTe2", "space_group": "R-3m", "share_of_atoms": 0.667, "formation_energy_eV_per_atom": -1.043, "structure_is_from": "Alexandria"}, {"formula": "Tl2SnTe3", "space_group": "Pnma", "share_of_atoms": 0.214, "formation_energy_eV_per_atom": -0.316, "structure_is_from": "the Materials Project"}, {"formula": "TlSn4Te5", "space_group": "R-3m", "share_of_atoms": 0.119, "formation_energy_eV_per_atom": -0.299, "structure_is_from": "OQMD"}], "energy_above_that_mixture_meV_per_atom": 18}, "structure": {"cell": {"a": 7.848, "b": 13.504, "c": 8.31, "beta": 108.2}, "sites": [["Tl", "2a", 0, 0, 0], ["Tl", "4g", 0, 0.3351, 0], ["Pu", "4h", 0, 0.1671, 0.5], ["Sn", "2d", 0, 0.5, 0.5], ["Te", "4i", 0.2313, 0, 0.7162], ["Te", "8j", 0.2438, 0.3298, 0.7197]], "relaxed_in": "r²SCAN+rVV10", "before_relaxation": {"source": "a calculated one from the Alexandria database", "space_group": "C2/m", "cell": {"a": 7.863, "b": 13.588, "c": 8.426, "beta": 107.97}, "sites": [["Tl", "2a", 0, 0, 0], ["Tl", "4g", 0, 0.3356, 0], ["Pu", "4h", 0, 0.1673, 0.5], ["Sn", "2d", 0, 0.5, 0.5], ["Te", "4i", 0.2256, 0, 0.7115], ["Te", "8j", 0.2441, 0.3279, 0.7156]]}}, "notes_on_the_results": {"notes": ["The states at the Fermi level are averaged over about 0.1 eV. Its bands overlap so little that this average may be what gives it most of them, so they and the Sommerfeld coefficient are only rough.", "Through its 6 Te, each Tl shares edges with 6 Tl, 4 Pu and 2 Sn, and corners with 4 Pu and 2 Sn. Through its 6 Te, Pu shares edges with 6 Tl, 3 Pu and 3 Sn, and corners with 6 Tl. Through its 6 Te, Sn shares edges with 6 Tl and 6 Pu, and corners with 6 Tl.", "The formation energy is relative to hcp Tl, distorted δ-Pu (not its usual form, antiferromagnetic in r²SCAN+rVV10, unlike the real metal), grey Sn and trigonal Te.", "In its magnetic order, a distortion strains the crystal by up to 0.5%, which is averaged out in the structure that is given.", "Any gap is under 0.05 eV, as the valence and conduction bands touch or nearly do. They are at most 0.01 eV apart. DFT can miss strong correlation in the 5f bands of plutonium, so the real states at the Fermi level may be quite different.", "With spin–orbit coupling it has no gap, as the valence and conduction bands touch. Without it there is none, as they touch."]}, "run_times": {"relaxation_and_ground_state": ["The learned potential PET-OMat, first guess at the structure, which DFT may not use (12 atoms): 9 s on 4 vCPUs (AMD EPYC).", "r²SCAN+rVV10 single point (12 atoms, 3×3×3 k-mesh, spin-polarised): 2.1 min on 4 vCPUs (Intel Xeon).", "r²SCAN+rVV10 single point, 15 runs (spin-polarised, light settings): from 89 s (24 atoms, 60 k-points) to 16 min (24 atoms, 72 k-points) on 16 vCPUs, summing to 54 min.", "r²SCAN+rVV10 single point, 2 runs (24 atoms, 72 k-points, spin-polarised, light settings): 12 min each on 32 vCPUs (Intel Xeon).", "r²SCAN+rVV10 relaxation, 6 runs (spin-polarised): from 9.4 min (12 atoms, 240 k-points, 2 steps) to 71 min (24 atoms, 60 k-points, 6 steps) on 16 vCPUs (Intel Xeon), summing to 3.0 h.", "r²SCAN+rVV10 relaxation (24 atoms, 60 k-points, spin-polarised, 6 steps): 55 min on 32 vCPUs (Intel Xeon).", "r²SCAN+rVV10 relaxation, with its SCF unconverged (24 atoms, 60 k-points, spin-polarised): 8.7 min on 16 vCPUs (Intel Xeon).", "r²SCAN+rVV10 single point with band energies, 3 runs (24 atoms, 140 k-points, spin-polarised): from 31 min (bands at 15 k-points) to 42 min (bands at 197 k-points) on 32 vCPUs (Intel Xeon), summing to 1.7 h.", "r²SCAN+rVV10 single point with density of states (24 atoms, 24 k-points, 192-point k-mesh for the density of states, spin-polarised): 17 min on 16 vCPUs (Intel Xeon).", "r²SCAN+rVV10+SOC single point with density of states (24 atoms, 24 k-points, 192-point k-mesh for the density of states): 80 min on 16 vCPUs (AMD EPYC).", "r²SCAN+rVV10+SOC single point with band energies (24 atoms, 24 k-points, bands at 14 k-points): 94 min on 16 vCPUs (Intel Xeon).", "Together these used 214 vCPU-hours."]}}